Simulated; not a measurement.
{"formula": "CuGaO2", "space_group": "P6_3/mmc", "property": "electronic permittivity and Born charges", "method": {"name": "HSE06 perturbation theory, with the ions held, on the structure from r²SCAN", "program": "dft", "known_error": "In our tests of HSE06 on 19 crystals without moments, the electronic permittivity was typically 2% from the measured one, and at worst 35% too low."}, "notes": ["The indices and the reflectance, at normal incidence, hold well below the gap and above the vibrations, and the polarisability is by Clausius and Mossotti's relation. A single permittivity is a mean over directions, and the single index and the reflectance follow from the mean electronic permittivity. The principal indices are listed lowest first, and the birefringence is their spread.", "Tensors have x along a and y in the plane of a and b, and a Born tensor is that of the atom at its site's listed position, with a row for each direction of the field.", "The structure's stability wasn't tested in HSE06.", "The remaining notes are on the crystal's structure and ground state.", "r²SCAN puts Cu's and Ag's filled d levels too high, so such a compound's gap is typically 0.8 to 1.5 eV too narrow, and can close."], "caution": "Some of these results are doubtful; see the notes after them.", "values": {"electronic_permittivity": 4.75, "refractive_index": 2.18, "principal_refractive_indices": [2.019, 2.257, 2.257], "birefringence": 0.238, "reflectance_below_the_gap": 0.138, "electronic_polarisability_Å3_per_formula_unit": 5.78, "electronic_permittivity_tensor": [[5.09, 0, 0], [0, 5.09, 0], [0, 0, 4.08]], "born_charges_e": [{"site": "Cu", "mean": 0.96, "tensor": [[0.67, 0, 0], [0, 0.67, 0], [0, 0, 1.53]]}, {"site": "Ga", "mean": 3.22, "tensor": [[3.45, 0, 0], [0, 3.45, 0], [0, 0, 2.76]]}, {"site": "O", "mean": -2.09, "tensor": [[-2.06, 0, 0], [0, -2.06, 0], [0, 0, -2.14]]}]}, "structure": {"cell": {"a": 2.966, "c": 11.432}, "sites": [["Cu", "2c", "1/3", "2/3", 0.25], ["Ga", "2a", 0, 0, 0], ["O", "4f", "1/3", "2/3", 0.0882]], "relaxed_in": "r²SCAN", "starting_structure": "a calculated one from the Alexandria database"}, "ground_state": {"method": "r²SCAN", "program": "dft", "energy_above_hull_meV_per_atom": 0, "magnetic_order": "none"}, "notes_on_the_results": {"notes": ["Where the gap without exact exchange is narrow or closed, as it is here, HSE06's electronic permittivity can be far off."]}, "run_times": {"this_property": ["HSE06 single point (8 atoms, 72 k-points): 9 s on 16 vCPUs (AMD EPYC).", "HSE06 DFPT permittivity and Born charges with their ground state (8 atoms, 72 k-points, 576-point k-mesh for the field's response in a reduced basis, 784-point k-mesh for the sum of the electric susceptibility, 32-point k-mesh for the exact exchange in that response): 9.5 min on 16 vCPUs (AMD EPYC).", "Together these used 2.6 vCPU-hours."]}}